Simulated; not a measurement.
{"formula": "La2MgCu4Al3", "space_group": "P-4m2", "property": "optical response and colour of a metal", "method": {"name": "r²SCAN", "program": "dft", "known_error": "In our tests on 21 metals, its reflectance near 633 nm missed the measured one by 4 percentage points in the median, but by 19 to 28 in copper, TiN and AuAl₂, and in an earlier test by 38 in VN."}, "notes": ["The spectrum is that of independent particles, without local fields or spin–orbit coupling. The free electrons' damping isn't calculated, but taken as 0.1 eV. The transitions between bands are smeared by 0.1 eV, and their lifetimes, which would smooth peaks and dips, are left out.", "A reflectance is a flat surface's at normal incidence, and the colour is that of its mirror reflection in daylight. They and ε are means over polarisations. The film is free-standing and has that mean ε, and the sunlight is AM1.5G. The sphere is far smaller than the wavelength, and a value for a range is a mean over photon energy.", "r²SCAN puts the filled d bands of Cu too high, so any transitions from them begin too low, in a true metal by some tenths of an eV. r²SCAN misplaces the f levels of La, so the transitions from or to them are unreliable.", "The lowest plasmon is taken as the first energy at which ε₁ rises through zero with an ε₂ under 2, or under 5 if that zero is sharp. The strongest peak of energy loss can lie far higher. Over 8 eV ε₁ often grazes zero, so the plasmon can be many eV wide, and another zero could have counted. Its energy hasn't been tested against measurement."], "values": {"unscreened_plasma_energy_of_free_electrons_eV": 3.93, "least_unscreened_plasma_energy_over_polarisations_eV": 3.23, "polarisation_of_plasmon_and_onset": "across c", "lowest_plasmon_eV": 12.72, "interband_onset_eV": null, "reflectance_percent": {"450 nm": 55, "550 nm": 54, "633 nm": 58, "650 nm": 59}, "permittivity_at_633_nm": {"ε1": -5.6, "ε2": 12}, "interband_ε2": {"0.5 eV": 97, "0.75 eV": 53, "1 eV": 35, "1.25 eV": 27, "1.5 eV": 18, "2 eV": 12, "3 eV": 7.5, "5 eV": 8.1}, "plasmonic_quality_−ε1/ε2_at_633_nm": 0.46, "colour_CIELAB": {"L*": 78, "a*": 2, "b*": 0, "C*": 2}, "sunlight_absorbed_by_an_opaque_piece_percent": 36, "daylight_through_a_10_nm_film_percent": 32, "width_of_hyperbolic_range_eV": 0.0, "absorption_of_a_small_sphere_in_water_um2_per_um3": {"400 to 700 nm": 24, "700 to 1350 nm": 5.4}, "mean_interband_ε2_from_800_to_2500_nm": 41}, "structure": {"cell": {"a": 4.414, "c": 9.887}, "sites": [["La", "2g", 0, 0.5, 0.2655], ["Mg", "1a", 0, 0, 0], ["Cu", "1c", 0.5, 0.5, 0.5], ["Cu", "1d", 0, 0, 0.5], ["Cu", "2g", 0, 0.5, 0.8678], ["Al", "1b", 0.5, 0.5, 0], ["Al", "2g", 0, 0.5, 0.6218]], "relaxed_in": "r²SCAN", "starting_structure": "a calculated one from the Alexandria database"}, "ground_state": {"method": "r²SCAN", "program": "dft", "energy_above_hull_meV_per_atom": 49, "magnetic_order": "none"}, "notes_on_the_results": {"notes": ["The free electrons' plasma energy is 3.93 eV (4.2 across c and 3.2 along c). The plasmon is given for light polarised across c, where the crystal conducts best. That polarisation's ε₁ first rises through zero at 3.45 eV, but with an ε₂ of 7.0 that is too damped to count as a plasmon. The lowest zero that is sharp, or has little loss, is the plasmon at 12.72 eV.", "Up to 8 eV, the mean ε₂ of the transitions between bands has a local peak of 9.2 at 4.2 eV. For light polarised across c, the ε₂ of the transitions between bands is already over 1 at 0.3 eV, the lowest energy that is looked at, so no onset is given. A clear window, in which it stays under 1 just above the plasmon, is looked for only where the plasmon lies under 5 eV.", "At 633 nm, by axis, ε is −3.5 + 13i across c and −9.9 + 11i along c. Depending on the polarisation, it reflects 53% across c and 67% along c, a contrast of 14 points.", "The absorption of a small sphere of it in water has no strong, clear peak between 0.5 and 5 eV, but rises to 66 μm² per μm³ by 5 eV. The sphere's plasmon needs ε₁ near −3.5 and a small ε₂.", "From 3.73 eV to 4.57 eV, ε₁ is negative for one polarisation and positive for another, and that is the widest of several such stretches. But to count as hyperbolic it has to be larger in size than ε₂ in both, and no such range is 0.05 eV wide. Within that stretch it comes nearest at 4.06 eV, where ε is 1.2 + 9.2i across c and −1.2 + 9.3i along c."]}, "run_times": {"this_property": ["r²SCAN single point with independent-particle optics (10 atoms, 294 k-points, 147-point k-mesh for the optics, 141 bands, k·p interpolation between the k-points): 94 s on 4 vCPUs (AMD EPYC)."]}}